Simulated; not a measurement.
{"formula": "Ag2Te3S", "space_group": "Cc", "property": "surface energy and work function", "of": {"face": "(1 0 0)", "terminations": ["Ag, with AgTe at 0.26 Å beneath it as cut", "Te2S, with AgTe at 0.18 Å beneath it as cut"]}, "method": {"name": "r²SCAN+rVV10 on a slab", "program": "dft", "known_error": "In our r²SCAN tests, work functions were 0.2 eV too low on average and up to 0.7 (37 faces of 16 crystals), and five elements' mean surface energies within 21% of measurement; compounds' are untested."}, "notes": ["The surface stress is rough: in our test on one face of a metal, it went from 0.8 to 1.9 N/m with the mesh and the thickness.", "The cut breaks 4.0 Ag–Te (2.97 to 3.25 Å), 2.0 Ag–S (2.66 Å) and 2.0 Te–Te (2.91 Å) bonds per nm², besides 2.0 Te–Te (3.35 Å) contacts, for the two new faces together.", "The slab's two sides differ, so its energy and stress are their means, and any pair of numbers is in the order of the terminations.", "The slab is bare and stoichiometric. A learned potential (PET-OMat) chose its cut and starting positions, from which r²SCAN+rVV10 relaxed it, with its middle held. A reconstruction may have been missed, and no other thickness was tried.", "The values leave out spin–orbit coupling.", "The remaining notes are on the crystal's structure and ground state.", "r²SCAN+rVV10 puts Cu's and Ag's filled d levels too high, so such a compound's gap is typically 0.6 to 1.1 eV too narrow, and can close."], "caution": "Some of these results are doubtful; see the notes after them.", "values": {"mean_surface_energy_J_per_m2": 0.4, "work_function_eV": [4.99, 5.12], "mean_tensile_surface_stress_averaged_over_directions_N_per_m": 0.1, "outer_atoms_move_out_from_slab_middle_A": [{"Ag": -1.08}, {"Te": {"least": -0.28, "greatest": 0.01}, "S": 0.01}]}, "structure": {"cell": {"a": 7.32, "b": 12.256, "c": 8.227, "beta": 122.02}, "sites": [["Ag", "4a", 0, 0.0078, 0], ["Ag", "4a", -0.0483, 0.34, 0.4839], ["Te", "4a", 0.4309, 0.3541, 0.2042], ["Te", "4a", 0.4284, 0.3169, 0.723], ["Te", "4a", 0.4632, 0.1508, 0.4978], ["S", "4a", 0.4258, 0.0025, 0.1638]], "relaxed_in": "r²SCAN+rVV10", "starting_structure": "a calculated one from the Open Quantum Materials Database", "slab": {"atoms": 48, "thickness_A": 12.4, "surface_cell": {"a": 8.23, "b": 12.26, "gamma": 90.0}}}, "ground_state": {"method": "r²SCAN+rVV10", "program": "dft", "energy_above_hull_meV_per_atom": 50, "magnetic_order": "none"}, "notes_on_the_results": {"notes": ["Relaxing moves Ag atoms by up to 1.3 Å, so the values are of a face that has rearranged, and may no longer end as it was cut.", "Another cut of this face gives 0.41 J/m², as the mean of its two sides.", "The remaining notes are on the crystal's structure and ground state.", "The crystal's relaxation moved far from the starting structure."]}, "run_times": {"this_property": ["The learned potential PET-OMat, first guess at the structure, which DFT may not use (12 atoms): 12 s on 4 vCPUs (Intel Xeon).", "The learned potential PET-OMat, screening and relaxations of candidate slabs, 3 runs (at most 128 atoms): from 1.9 min (1 face) to 14 min (17 faces) on 16 vCPUs (AMD EPYC), summing to 20 min.", "r²SCAN+rVV10 relaxation in a fixed cell, 6 runs (cell with vacuum): from 2.6 min (48 atoms, 15 k-points, 9 steps) to 32 min (96 atoms, 9 k-points, 22 steps) on 16 vCPUs (Intel Xeon), summing to 68 min.", "r²SCAN+rVV10 single point, 11 runs: from 69 s (12 atoms, 640 k-points) to 16 min (96 atoms, 20 k-points, cell with vacuum) on 16 vCPUs (Intel Xeon), summing to 50 min.", "r²SCAN+rVV10 single point with band energies (48 atoms, 30 k-points, bands at 14 k-points, cell with vacuum): 7.2 min on 16 vCPUs (Intel Xeon).", "Together these used 39 vCPU-hours.", "These runs were for 6 cuts of its faces together."]}}